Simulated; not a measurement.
{"formula": "AgInSeS", "space_group": "I2_12_12_1", "property": "Bader charges", "method": {"name": "r²SCAN+rVV10, with Bader's analysis of the density", "program": "our DFT code", "known_error": "In our tests on over 100 crystals, our DFT code's and VASP's mean charges of an element differed by 0.01 e in the median, and by about 0.3 e at most, in perchlorates, where our DFT code's match a calculation with all the electrons."}, "notes": ["A Bader charge is not an oxidation state: in a salt it's usually smaller, and in an alloy it also counts how the atoms share the space.", "Our own script averages the atoms' charges, and gives any maximum of the density on a bond between two like atoms of a non-metal or metalloid to those atoms.", "The remaining notes are on the crystal's structure and ground state.", "r²SCAN+rVV10 puts Cu's and Ag's filled d levels too high, so such a compound's gap is typically 0.6 to 1.1 eV too narrow, and can close."], "values": {"mean_charges_e": {"Ag": 0.38, "In": 1.24, "Se": -0.74, "S": -0.88}, "mean_basin_volumes_Å3": {"Ag": 22.9, "In": 20.0, "Se": 32.3, "S": 27.9}}, "structure": {"cell": {"a": 5.875, "b": 6.081, "c": 11.544}, "sites": [["Ag", "4c", 0, 0.25, 0.1054], ["In", "4c", 0, 0.25, 0.6253], ["Se", "4a", 0.757, 0, 0.25], ["S", "4b", 0.25, 0.9792, 0]], "relaxed_in": "r²SCAN+rVV10", "starting_structure": "a calculated one from the Materials Project"}, "ground_state": {"method": "r²SCAN+rVV10", "program": "our DFT code", "energy_above_hull_meV_per_atom": 5, "magnetic_order": "none"}, "run_times": {"this_property": ["Our DFT code, r²SCAN+rVV10 single point with Bader charges (8 atoms, 200 k-points): 32 s on 4 vCPUs (AMD EPYC)."]}}